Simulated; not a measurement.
{"series": "The ions of NbCl5L (L neutral), in the gas", "what_changes": "the ligand L", "about": "These values are gathered from the members' own records, and the series may have further members that aren't given here. A pair of members is compared in the methods that have both. The methods disagree on it if two put it in opposite orders, each by more than any stated margin, and it's otherwise too close to tell if one is within that margin. Signs are counted likewise. A percentage is null where the mean size is within the margin. Agreement between methods doesn't show that they're right.", "quantities": [{"quantity": "the vertical ionisation energy, in eV", "methods_and_checks": ["Single points in PySCF, in a triple-zeta basis with diffuse functions (quadruple zeta for CCSD(T)), on ωB97X-D3(BJ) structures, with a shared spin–orbit shift and, unless the value is vertical, zero-point energy. A member may never have been made. The check that follows covers only the members that are marked as within it. On 24 measured vertical ionisation energies of transition metals' compounds (d⁰ and d¹⁰ halides and oxides, metallocenes and two carbonyls), ωB97M-V is off by a mean of 0.22 eV (2.3%), which passes the limit of 5% that was set beforehand, as do its trends."], "members": [{"member": "NbCl5(C2H4) (L = C2H4, ethylene)", "ωB97M-V": 10.62, "PBE0-D3(BJ)": 10.32, "r²SCAN-D4": 9.96, "B2GP-PLYP-D3(BJ)": 10.6}, {"member": "NbCl5(CO) (L = CO, carbonyl)", "ωB97M-V": 10.94, "PBE0-D3(BJ)": 10.45, "r²SCAN-D4": 10.17, "B2GP-PLYP-D3(BJ)": 10.75}, {"member": "NbCl5(PH3) (L = PH3, phosphine)", "ωB97M-V": 10.43, "PBE0-D3(BJ)": 10.12, "r²SCAN-D4": 9.92, "B2GP-PLYP-D3(BJ)": 10.29, "CCSD(T)": 10.45}, {"member": "NbCl5(PMe3) (L = PMe3, trimethylphosphine)", "ωB97M-V": 9.59, "PBE0-D3(BJ)": 9.31, "r²SCAN-D4": 9.13, "B2GP-PLYP-D3(BJ)": 9.45}, {"member": "NbCl5(AsH3) (L = AsH3, arsine)", "ωB97M-V": 10.31, "PBE0-D3(BJ)": 10.04, "r²SCAN-D4": 9.87, "B2GP-PLYP-D3(BJ)": 10.19, "CCSD(T)": 10.32}, {"member": "NbCl5(NH3) (L = NH3, ammine)", "ωB97M-V": 10.69, "PBE0-D3(BJ)": 10.19, "r²SCAN-D4": 9.9, "B2GP-PLYP-D3(BJ)": 10.52, "CCSD(T)": 10.54}, {"member": "NbCl5(NHMe2) (L = NHMe2, dimethylamine)", "ωB97M-V": 10.61, "PBE0-D3(BJ)": 10.1, "r²SCAN-D4": 9.82, "B2GP-PLYP-D3(BJ)": 10.42}, {"member": "NbCl5(NMe3) (L = NMe3, trimethylamine)", "ωB97M-V": 10.5, "PBE0-D3(BJ)": 10.04, "r²SCAN-D4": 9.72, "B2GP-PLYP-D3(BJ)": 10.35}, {"member": "NbCl5(py) (L = py, pyridine)", "ωB97M-V": 10.29, "PBE0-D3(BJ)": 9.79, "r²SCAN-D4": 9.47, "B2GP-PLYP-D3(BJ)": 10.36}, {"member": "NbCl5(NCMe) (L = NCMe, acetonitrile)", "ωB97M-V": 10.3, "PBE0-D3(BJ)": 9.81, "r²SCAN-D4": 9.52, "B2GP-PLYP-D3(BJ)": 10.14}, {"member": "NbCl5(OH2) (L = OH2, aqua)", "ωB97M-V": 10.76, "PBE0-D3(BJ)": 10.28, "r²SCAN-D4": 10.0, "B2GP-PLYP-D3(BJ)": 10.62, "CCSD(T)": 10.63}, {"member": "NbCl5(OMe2) (L = OMe2, dimethyl ether)", "ωB97M-V": 10.57, "PBE0-D3(BJ)": 10.08, "r²SCAN-D4": 9.77, "B2GP-PLYP-D3(BJ)": 10.39}, {"member": "NbCl5(thf) (L = thf, tetrahydrofuran)", "ωB97M-V": 10.44, "PBE0-D3(BJ)": 9.93, "r²SCAN-D4": 9.6, "B2GP-PLYP-D3(BJ)": 10.29}, {"member": "NbCl5(SMe2) (L = SMe2, dimethyl sulfide)", "ωB97M-V": 9.92, "PBE0-D3(BJ)": 9.67, "r²SCAN-D4": 9.44, "B2GP-PLYP-D3(BJ)": 9.85}], "agreement": {"margin": 0.05, "all methods": {"on_each_member's_sign": {"agree": 14, "disagree": 0}, "on_each_pair's_order": {"agree": 65, "disagree": 10, "too_close_to_tell": 16}}, "PBE0-D3(BJ) against ωB97M-V": {"on_each_member's_sign": {"agree": 14, "disagree": 0}, "on_each_pair's_order": {"agree": 75, "disagree": 3, "too_close_to_tell": 13}, "mean_difference": -0.417, "mean_absolute_difference_as_percent_of_the_mean_size": 4.0, "mean_absolute_difference_in_changes_between_members_as_percent_of_their_mean_size": 30.0}, "r²SCAN-D4 against ωB97M-V": {"on_each_member's_sign": {"agree": 14, "disagree": 0}, "on_each_pair's_order": {"agree": 69, "disagree": 7, "too_close_to_tell": 15}, "mean_difference": -0.691, "mean_absolute_difference_as_percent_of_the_mean_size": 6.6, "mean_absolute_difference_in_changes_between_members_as_percent_of_their_mean_size": 42.5}, "B2GP-PLYP-D3(BJ) against ωB97M-V": {"on_each_member's_sign": {"agree": 14, "disagree": 0}, "on_each_pair's_order": {"agree": 77, "disagree": 3, "too_close_to_tell": 11}, "mean_difference": -0.125, "mean_absolute_difference_as_percent_of_the_mean_size": 1.3, "mean_absolute_difference_in_changes_between_members_as_percent_of_their_mean_size": 19.4}, "CCSD(T) against ωB97M-V": {"on_each_member's_sign": {"agree": 4, "disagree": 0}, "on_each_pair's_order": {"agree": 6, "disagree": 0}, "mean_difference": -0.0625, "mean_absolute_difference_as_percent_of_the_mean_size": 0.7, "mean_absolute_difference_in_changes_between_members_as_percent_of_their_mean_size": 40.4}}}, {"quantity": "the adiabatic ionisation energy, in eV", "methods_and_checks": ["Single points in PySCF, in a triple-zeta basis with diffuse functions (quadruple zeta for CCSD(T)), on ωB97X-D3(BJ) structures, with a shared spin–orbit shift and, unless the value is vertical, zero-point energy. A member may never have been made. Each ion has the lowest form that any start reached. Other isomers weren't searched for, and may lie lower. The check that follows covers only the members that are marked as within it. On 23 measured adiabatic ionisation energies of transition metals' compounds (small oxides, carbonyls, Cp compounds and three monofluorides), ωB97M-V is off by a mean of 0.22 eV (2.9%), which passes the limit of 5% that was set beforehand, as do its trends."], "members": [{"member": "NbCl5(C2H4) (L = C2H4, ethylene)", "note": "NbCl5(C2H4)⁺ has 2 stretched or broken Nb–C bonds (3.83, 3.99 Å) and 1 new Cl–C contact at a bonding distance (1.95 Å). So this value isn't comparable with an intact ion's.", "ωB97M-V": 9.23, "PBE0-D3(BJ)": 9.01, "r²SCAN-D4": 8.95, "B2GP-PLYP-D3(BJ)": 9.24}, {"member": "NbCl5(CO) (L = CO, carbonyl)", "ωB97M-V": 10.0, "PBE0-D3(BJ)": 9.86, "r²SCAN-D4": 9.83, "B2GP-PLYP-D3(BJ)": 9.94}, {"member": "NbCl5(PH3) (L = PH3, phosphine)", "note": "NbCl5(PH3)⁺ has 1 stretched or broken Nb–P bond (4.19 Å). Without the long bond, its pieces are NbCl5 (Hirshfeld charge +0.49) and PH3 (Hirshfeld charge +0.51). They share the spin, and are closest at Cl and P (2.49 Å). DFT tends to favour such a sharing of the charge falsely. So this value isn't comparable with an intact ion's.", "ωB97M-V": 9.3, "PBE0-D3(BJ)": 9.15, "r²SCAN-D4": 9.02, "B2GP-PLYP-D3(BJ)": 9.31, "CCSD(T)": 9.38}, {"member": "NbCl5(PMe3) (L = PMe3, trimethylphosphine)", "note": "NbCl5(PMe3)⁺ has 1 stretched or broken Nb–P bond (3.86 Å). Without the long bond, its pieces are NbCl5 (Hirshfeld charge +0.24) and C3H9P (Hirshfeld charge +0.76). So this value isn't comparable with an intact ion's.", "ωB97M-V": 8.67, "PBE0-D3(BJ)": 8.51, "r²SCAN-D4": 8.37, "B2GP-PLYP-D3(BJ)": 8.7}, {"member": "NbCl5(AsH3) (L = AsH3, arsine)", "note": "NbCl5(AsH3)⁺ has 1 stretched or broken Nb–As bond (4.26 Å). Without the long bond, its pieces are NbCl5 (Hirshfeld charge +0.44) and AsH3 (Hirshfeld charge +0.56). They share the spin, and are closest at Cl and As (2.61 Å). DFT tends to favour such a sharing of the charge falsely. So this value isn't comparable with an intact ion's.", "ωB97M-V": 9.17, "PBE0-D3(BJ)": 9.06, "r²SCAN-D4": 8.97, "B2GP-PLYP-D3(BJ)": 9.24, "CCSD(T)": 9.23}, {"member": "NbCl5(NH3) (L = NH3, ammine)", "ωB97M-V": 9.71, "PBE0-D3(BJ)": 9.54, "r²SCAN-D4": 9.52, "B2GP-PLYP-D3(BJ)": 9.66, "CCSD(T)": 9.76}, {"member": "NbCl5(NHMe2) (L = NHMe2, dimethylamine)", "note": "NbCl5(NHMe2)⁺ has 1 stretched or broken Nb–N bond (4.61 Å). Without the long bond, its pieces are NbCl5 (Hirshfeld charge +0.18) and C2H7N (Hirshfeld charge +0.82). So this value isn't comparable with an intact ion's.", "ωB97M-V": 8.86, "PBE0-D3(BJ)": 8.63, "r²SCAN-D4": 8.53, "B2GP-PLYP-D3(BJ)": 8.88}, {"member": "NbCl5(NMe3) (L = NMe3, trimethylamine)", "note": "NbCl5(NMe3)⁺ has 1 stretched or broken Nb–N bond (5.00 Å). Without the long bond, its pieces are NbCl5 (Hirshfeld charge +0.12) and C3H9N (Hirshfeld charge +0.89). So this value isn't comparable with an intact ion's.", "ωB97M-V": 8.28, "PBE0-D3(BJ)": 8.04, "r²SCAN-D4": 7.94, "B2GP-PLYP-D3(BJ)": 8.34}, {"member": "NbCl5(py) (L = py, pyridine)", "ωB97M-V": 9.4, "PBE0-D3(BJ)": 9.23, "r²SCAN-D4": 9.22, "B2GP-PLYP-D3(BJ)": 9.35}, {"member": "NbCl5(NCMe) (L = NCMe, acetonitrile)", "ωB97M-V": 9.33, "PBE0-D3(BJ)": 9.16, "r²SCAN-D4": 9.14, "B2GP-PLYP-D3(BJ)": 9.29}, {"member": "NbCl5(OH2) (L = OH2, aqua)", "ωB97M-V": 9.75, "PBE0-D3(BJ)": 9.59, "r²SCAN-D4": 9.58, "B2GP-PLYP-D3(BJ)": 9.7, "CCSD(T)": 9.79}, {"member": "NbCl5(OMe2) (L = OMe2, dimethyl ether)", "ωB97M-V": 9.55, "PBE0-D3(BJ)": 9.39, "r²SCAN-D4": 9.36, "B2GP-PLYP-D3(BJ)": 9.49}, {"member": "NbCl5(thf) (L = thf, tetrahydrofuran)", "ωB97M-V": 9.4, "PBE0-D3(BJ)": 9.24, "r²SCAN-D4": 9.2, "B2GP-PLYP-D3(BJ)": 9.35}, {"member": "NbCl5(SMe2) (L = SMe2, dimethyl sulfide)", "note": "NbCl5(SMe2)⁺ has 1 stretched or broken Nb–S bond (4.03 Å). Without the long bond, its pieces are NbCl5 (Hirshfeld charge +0.32) and C2H6S (Hirshfeld charge +0.68). They share the spin, and are closest at Cl and S (2.70 Å). DFT tends to favour such a sharing of the charge falsely. So this value isn't comparable with an intact ion's.", "ωB97M-V": 8.83, "PBE0-D3(BJ)": 8.66, "r²SCAN-D4": 8.54, "B2GP-PLYP-D3(BJ)": 8.88}], "agreement": {"margin": 0.05, "all methods": {"on_each_member's_sign": {"agree": 14, "disagree": 0}, "on_each_pair's_order": {"agree": 81, "disagree": 0, "too_close_to_tell": 10}}, "PBE0-D3(BJ) against ωB97M-V": {"on_each_member's_sign": {"agree": 14, "disagree": 0}, "on_each_pair's_order": {"agree": 86, "disagree": 0, "too_close_to_tell": 5}, "mean_difference": -0.172, "mean_absolute_difference_as_percent_of_the_mean_size": 1.9, "mean_absolute_difference_in_changes_between_members_as_percent_of_their_mean_size": 7.1}, "r²SCAN-D4 against ωB97M-V": {"on_each_member's_sign": {"agree": 14, "disagree": 0}, "on_each_pair's_order": {"agree": 85, "disagree": 0, "too_close_to_tell": 6}, "mean_difference": -0.236, "mean_absolute_difference_as_percent_of_the_mean_size": 2.6, "mean_absolute_difference_in_changes_between_members_as_percent_of_their_mean_size": 13.3}, "B2GP-PLYP-D3(BJ) against ωB97M-V": {"on_each_member's_sign": {"agree": 14, "disagree": 0}, "on_each_pair's_order": {"agree": 82, "disagree": 0, "too_close_to_tell": 9}, "mean_difference": -0.00786, "mean_absolute_difference_as_percent_of_the_mean_size": 0.5, "mean_absolute_difference_in_changes_between_members_as_percent_of_their_mean_size": 10.4}, "CCSD(T) against ωB97M-V": {"on_each_member's_sign": {"agree": 4, "disagree": 0}, "on_each_pair's_order": {"agree": 5, "disagree": 0, "too_close_to_tell": 1}, "mean_difference": 0.0575, "mean_absolute_difference_as_percent_of_the_mean_size": 0.6, "mean_absolute_difference_in_changes_between_members_as_percent_of_their_mean_size": 6.0}}}, {"quantity": "the adiabatic electron affinity, in eV", "methods_and_checks": ["Single points in PySCF, in a triple-zeta basis with diffuse functions (quadruple zeta for CCSD(T)), on ωB97X-D3(BJ) structures, with a shared spin–orbit shift and, unless the value is vertical, zero-point energy. A member may never have been made. Each ion has the lowest form that any start reached. Other isomers weren't searched for, and may lie lower. The check that follows covers only the members that are marked as within it. On 36 measured adiabatic electron affinities of transition metals' compounds (mostly oxides and carbonyls, with only two halides), ωB97M-V is off by a mean of 0.20 eV (9.8%), which passes the limit of 12% that was set beforehand, as do its trends."], "members": [{"member": "NbCl5(C2H4) (L = C2H4, ethylene)", "ωB97M-V": 3.43, "PBE0-D3(BJ)": 3.16, "r²SCAN-D4": 3.02, "B2GP-PLYP-D3(BJ)": 3.06}, {"member": "NbCl5(CO) (L = CO, carbonyl)", "ωB97M-V": 3.47, "PBE0-D3(BJ)": 3.28, "r²SCAN-D4": 3.17, "B2GP-PLYP-D3(BJ)": 3.13}, {"member": "NbCl5(PH3) (L = PH3, phosphine)", "ωB97M-V": 3.23, "PBE0-D3(BJ)": 2.96, "r²SCAN-D4": 2.79, "B2GP-PLYP-D3(BJ)": 2.86, "CCSD(T)": 3.03}, {"member": "NbCl5(PMe3) (L = PMe3, trimethylphosphine)", "ωB97M-V": 3.04, "PBE0-D3(BJ)": 2.75, "r²SCAN-D4": 2.58, "B2GP-PLYP-D3(BJ)": 2.66}, {"member": "NbCl5(AsH3) (L = AsH3, arsine)", "ωB97M-V": 3.27, "PBE0-D3(BJ)": 2.99, "r²SCAN-D4": 2.82, "B2GP-PLYP-D3(BJ)": 2.89, "CCSD(T)": 3.06}, {"member": "NbCl5(NH3) (L = NH3, ammine)", "ωB97M-V": 3.14, "PBE0-D3(BJ)": 2.85, "r²SCAN-D4": 2.65, "B2GP-PLYP-D3(BJ)": 2.77, "CCSD(T)": 2.94}, {"member": "NbCl5(NHMe2) (L = NHMe2, dimethylamine)", "ωB97M-V": 3.14, "PBE0-D3(BJ)": 2.85, "r²SCAN-D4": 2.66, "B2GP-PLYP-D3(BJ)": 2.75}, {"member": "NbCl5(NMe3) (L = NMe3, trimethylamine)", "ωB97M-V": 3.16, "PBE0-D3(BJ)": 2.86, "r²SCAN-D4": 2.67, "B2GP-PLYP-D3(BJ)": 2.76}, {"member": "NbCl5(py) (L = py, pyridine)", "ωB97M-V": 3.07, "PBE0-D3(BJ)": 2.79, "r²SCAN-D4": 2.64, "B2GP-PLYP-D3(BJ)": 2.69}, {"member": "NbCl5(NCMe) (L = NCMe, acetonitrile)", "note": "NbCl5(NCMe)⁻ has 1 stretched or broken Nb–N bond (6.80 Å). Without the long bond, its pieces are NbCl5 (Hirshfeld charge -0.89) and C2H3N (Hirshfeld charge -0.11). So this value isn't comparable with an intact ion's.", "ωB97M-V": 3.1, "PBE0-D3(BJ)": 2.86, "r²SCAN-D4": 2.64, "B2GP-PLYP-D3(BJ)": 2.69}, {"member": "NbCl5(OH2) (L = OH2, aqua)", "ωB97M-V": 3.28, "PBE0-D3(BJ)": 3.02, "r²SCAN-D4": 2.82, "B2GP-PLYP-D3(BJ)": 2.91, "CCSD(T)": 3.08}, {"member": "NbCl5(OMe2) (L = OMe2, dimethyl ether)", "ωB97M-V": 3.16, "PBE0-D3(BJ)": 2.88, "r²SCAN-D4": 2.68, "B2GP-PLYP-D3(BJ)": 2.78}, {"member": "NbCl5(thf) (L = thf, tetrahydrofuran)", "ωB97M-V": 3.08, "PBE0-D3(BJ)": 2.79, "r²SCAN-D4": 2.59, "B2GP-PLYP-D3(BJ)": 2.69}, {"member": "NbCl5(SMe2) (L = SMe2, dimethyl sulfide)", "ωB97M-V": 3.18, "PBE0-D3(BJ)": 2.89, "r²SCAN-D4": 2.71, "B2GP-PLYP-D3(BJ)": 2.8}], "agreement": {"margin": 0.05, "all methods": {"on_each_member's_sign": {"agree": 14, "disagree": 0}, "on_each_pair's_order": {"agree": 61, "disagree": 0, "too_close_to_tell": 30}}, "PBE0-D3(BJ) against ωB97M-V": {"on_each_member's_sign": {"agree": 14, "disagree": 0}, "on_each_pair's_order": {"agree": 66, "disagree": 0, "too_close_to_tell": 25}, "mean_difference": -0.273, "mean_absolute_difference_as_percent_of_the_mean_size": 8.5, "mean_absolute_difference_in_changes_between_members_as_percent_of_their_mean_size": 19.2}, "r²SCAN-D4 against ωB97M-V": {"on_each_member's_sign": {"agree": 14, "disagree": 0}, "on_each_pair's_order": {"agree": 63, "disagree": 0, "too_close_to_tell": 28}, "mean_difference": -0.451, "mean_absolute_difference_as_percent_of_the_mean_size": 14.1, "mean_absolute_difference_in_changes_between_members_as_percent_of_their_mean_size": 33.2}, "B2GP-PLYP-D3(BJ) against ωB97M-V": {"on_each_member's_sign": {"agree": 14, "disagree": 0}, "on_each_pair's_order": {"agree": 68, "disagree": 0, "too_close_to_tell": 23}, "mean_difference": -0.379, "mean_absolute_difference_as_percent_of_the_mean_size": 11.9, "mean_absolute_difference_in_changes_between_members_as_percent_of_their_mean_size": 12.3}, "CCSD(T) against ωB97M-V": {"on_each_member's_sign": {"agree": 4, "disagree": 0}, "on_each_pair's_order": {"agree": 3, "disagree": 0, "too_close_to_tell": 3}, "mean_difference": -0.203, "mean_absolute_difference_as_percent_of_the_mean_size": 6.3, "mean_absolute_difference_in_changes_between_members_as_percent_of_their_mean_size": 6.5}}}, {"quantity": "the peak of the total cross section for ionisation by electrons, in Å²", "methods_and_checks": ["The binary-encounter-Bethe (BEB) model, on PySCF's Hartree–Fock orbitals with its threshold moved to DFT's ionisation energy, or on G₀W₀'s levels from ωB97X-D3(BJ). Both have core potentials beyond Ne. On 1 measured peak cross section of a transition metal's compound, BEB on Hartree–Fock's levels is off by 0.30 Å² (2.0%), but that is too few to judge."], "members": [{"member": "NbCl5(C2H4) (L = C2H4, ethylene)", "BEB on Hartree–Fock's levels": 23.3, "BEB on G₀W₀'s levels": 27.3}, {"member": "NbCl5(CO) (L = CO, carbonyl)", "BEB on Hartree–Fock's levels": 20.5, "BEB on G₀W₀'s levels": 24.3}, {"member": "NbCl5(PH3) (L = PH3, phosphine)", "BEB on Hartree–Fock's levels": 23.0, "BEB on G₀W₀'s levels": 27.0}, {"member": "NbCl5(PMe3) (L = PMe3, trimethylphosphine)", "BEB on Hartree–Fock's levels": 30.3, "BEB on G₀W₀'s levels": 35.7}, {"member": "NbCl5(AsH3) (L = AsH3, arsine)", "BEB on Hartree–Fock's levels": 23.2, "BEB on G₀W₀'s levels": 27.4}, {"member": "NbCl5(NH3) (L = NH3, ammine)", "BEB on Hartree–Fock's levels": 21.4, "BEB on G₀W₀'s levels": 25.3}, {"member": "NbCl5(NHMe2) (L = NHMe2, dimethylamine)", "BEB on Hartree–Fock's levels": 26.0, "BEB on G₀W₀'s levels": 30.7}, {"member": "NbCl5(NMe3) (L = NMe3, trimethylamine)", "BEB on Hartree–Fock's levels": 28.4, "BEB on G₀W₀'s levels": 33.5}, {"member": "NbCl5(py) (L = py, pyridine)", "BEB on Hartree–Fock's levels": 29.8, "BEB on G₀W₀'s levels": 35.4}, {"member": "NbCl5(NCMe) (L = NCMe, acetonitrile)", "BEB on Hartree–Fock's levels": 24.8, "BEB on G₀W₀'s levels": 29.1}, {"member": "NbCl5(OH2) (L = OH2, aqua)", "BEB on Hartree–Fock's levels": 20.6, "BEB on G₀W₀'s levels": 24.3}, {"member": "NbCl5(OMe2) (L = OMe2, dimethyl ether)", "BEB on Hartree–Fock's levels": 25.3, "BEB on G₀W₀'s levels": 29.9}, {"member": "NbCl5(thf) (L = thf, tetrahydrofuran)", "BEB on Hartree–Fock's levels": 29.2, "BEB on G₀W₀'s levels": 34.5}, {"member": "NbCl5(SMe2) (L = SMe2, dimethyl sulfide)", "BEB on Hartree–Fock's levels": 27.5, "BEB on G₀W₀'s levels": 32.4}], "agreement": {"BEB on G₀W₀'s levels against BEB on Hartree–Fock's levels": {"on_each_member's_sign": {"agree": 14, "disagree": 0}, "on_each_pair's_order": {"agree": 89, "disagree": 1, "too_close_to_tell": 1}, "mean_difference": 4.54, "mean_absolute_difference_as_percent_of_the_mean_size": 18.0, "mean_absolute_difference_in_changes_between_members_as_percent_of_their_mean_size": 18.8}}}, {"quantity": "the mean static electronic polarisability, in Å³", "methods_and_checks": ["ωB97M-V without its VV10 term, in PySCF, with all electrons in x2c-TZVPPall and diffuse functions. The polarisability is the electronic part alone, from the dipole in small static fields. The check that follows covers only the members that are marked as within it. On 16 measured polarisabilities (of hydrides, halides, three metallocenes and OsO4), ωB97M-V is off by a mean of 0.31 Å³ (3.6%), which passes the limit of 6% that was set beforehand, as do its trends."], "members": [{"member": "NbCl5(C2H4) (L = C2H4, ethylene)", "ωB97M-V": 21.8}, {"member": "NbCl5(CO) (L = CO, carbonyl)", "ωB97M-V": 20.0}, {"member": "NbCl5(PH3) (L = PH3, phosphine)", "ωB97M-V": 22.4}, {"member": "NbCl5(PMe3) (L = PMe3, trimethylphosphine)", "ωB97M-V": 27.5}, {"member": "NbCl5(AsH3) (L = AsH3, arsine)", "ωB97M-V": 23.1}, {"member": "NbCl5(NH3) (L = NH3, ammine)", "ωB97M-V": 20.0}, {"member": "NbCl5(NHMe2) (L = NHMe2, dimethylamine)", "ωB97M-V": 23.2}, {"member": "NbCl5(NMe3) (L = NMe3, trimethylamine)", "ωB97M-V": 24.8}, {"member": "NbCl5(py) (L = py, pyridine)", "ωB97M-V": 27.6}, {"member": "NbCl5(NCMe) (L = NCMe, acetonitrile)", "ωB97M-V": 22.9}, {"member": "NbCl5(OH2) (L = OH2, aqua)", "ωB97M-V": 19.3}, {"member": "NbCl5(OMe2) (L = OMe2, dimethyl ether)", "ωB97M-V": 22.6}, {"member": "NbCl5(thf) (L = thf, tetrahydrofuran)", "ωB97M-V": 25.5}, {"member": "NbCl5(SMe2) (L = SMe2, dimethyl sulfide)", "ωB97M-V": 25.1}]}]}